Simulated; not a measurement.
{"material": "amorphous SiO₂/largely crystalline HfO₂ with an oxide layer of Tl, at 10.9×10¹⁴ cations/cm²", "family": "thinner and thicker dipole layers between amorphous silica and largely crystalline hafnia", "design": {"dopant": "Tl", "codopant": null, "share": 50, "cations": 12}, "added_cations_1e14_per_cm2": {"Tl": 10.88}, "method": "Learned potentials made this structure. NEP89 quenched the two films, and PET-MAD relaxed them, and then, with every mass set to 25 u, melted the middle of the stack at 5000 K, held it at 3200 K for 4.5 ps, cooled it to 1400 K in 9 ps and then to 100 K, and relaxed it. r²SCAN at 500 eV (PAW, Γ point, dipole correction) then relaxed it for up to 12 steps, towards 0.12 eV/Å. Atoms tagged 0 stayed where the potentials put them, and those tagged 2 moved as one body. The undoped stacks' and crystalline oxides' values were calculated beforehand in the DFT code, with the same PAW files. A threshold shift is the vacuum step of a blank, which is the same stack with a layer of HfO₂, less this stack's. The blank's layer has as many cations as this one. What HSE06 adds to the blank is taken from a blank with eight. No cell was tested for whether bonds still join the silica to the hafnia.", "check_against_measurements": "At this dose the method failed its check. With La, Al and Y, mean shifts from the blank were 0.37 V off, where predicting no shift gives 0.29, though the three came out in the measured order. From the stack with no layer, which wasn't the check's zero, they were 0.20 V off. The measured values were interpolated or scaled from other doses, and the other elements and quantities are unchecked at this one. No measured shift was compared for Tl.", "limits": "There is no silicon channel, gate metal or fixed charge, and the layer was put at the interface by hand. The potentials have no explicit long-range electrostatics. PET-MAD's energies favour large dipoles more than r²SCAN's do, so it probably exaggerates differences between layers. The slab's free faces can set its gap. The melt's height is fixed by an assumed volume for each oxide, which the added thickness mostly repeats.", "note": "This is one small glass. Its step scatters from glass to glass by 0.6 to 1.2 V, depending on the layer, so only the mean of many is a prediction. A state's shares are as the DFT code divides it among the atoms, and another division would give other shares.", "zero_of_the_shifts": "The blank only adds HfO₂ to HfO₂, which should shift nothing, yet its vacuum step lies 0.41 ± 0.05 V from that of the stack with no layer, for an unknown cause. So the zero of these shifts is unsure by about that much, and those from the blank were mostly more negative than the measured ones.", "threshold_shift_of_all_cells_V": {"mean": -1.462, "standard_error": 0.076, "cells": 119, "mean_from_the_stack_with_no_layer": -1.042}, "r2SCAN": {"vacuum_step_hafnia_less_silica_eV": -0.731, "slab_gap_eV": 2.886, "highest_filled_state_shares": {"Si": 0.01, "O": 0.52, "Hf": 0.03, "Tl": 0.45}, "lowest_empty_state_shares": {"Si": 0.02, "O": 0.28, "Hf": 0.01, "Tl": 0.69}, "threshold_shift_V": -0.584, "largest_force_left_eV_per_angstrom": 0.117, "dopants": {"Tl": {"effective_coordination_number": 2.66, "oxygen_bond_angstrom": 2.538, "share_of_its_oxygens_on_Si": 0.43, "share_of_its_oxygens_on_Hf": 0.57}}, "Si_O_Si_bridges": 45, "oxygens_on_one_Si": 6, "O_O_bonds": 0}, "structure_from_the_learned_potentials": {"cell_angstrom": [10.5, 10.5, 30.0], "elements": "Si Si Si Si O Si O O O O O O O O Si O Si O O O O Si Si O Si O Si Si O Si O Si O O Si O O Si Si O Si O O O Si O Si O O O O O O O O Si O O O Si O O O O O O Si O O O Si O O O O Hf Hf Hf O O Hf O Hf O Hf O O Hf O O Hf Hf O O Hf Hf O O Hf Hf O O O O Hf O O Hf O Hf O O Hf O O O O O O O Hf O O O O Hf Hf O O O O O Hf Hf O O O O O O O O Hf Hf Tl O Tl Tl O Tl Tl Tl Tl Tl O Tl O Tl Tl Tl O O", "tags": "101101010100101010011001100100000010100100011100110111110010110101011110122222222111122111122121111111221112212121212212111211212211122212122222111111111111111111", "positions_angstrom": [[3.765, 0.108, 11.388], [0.029, 0.477, 6.014], [5.721, 2.236, 11.591], [1.402, 0.952, 9.607], [0.359, 4.674, 5.374], [8.392, 1.605, 10.383], [9.82, 3.483, 7.397], [1.17, 3.37, 12.009], [0.684, 6.24, 7.584], [9.933, 3.373, 13.876], [0.181, 1.954, 5.362], [3.672, 9.9, 7.666], [10.247, 7.441, 9.913], [10.15, 7.222, 5.386], [4.35, 3.901, 9.307], [7.643, 7.976, 5.463], [10.344, 6.114, 8.974], [6.54, 6.491, 7.262], [8.519, 3.264, 5.094], [4.667, 10.222, 10.072], [1.634, 7.263, 11.816], [5.299, 6.483, 8.273], [2.772, 0.63, 7.064], [6.109, 3.404, 12.591], [10.455, 2.414, 12.716], [7.267, 3.893, 7.316], [9.726, 9.904, 8.535], [1.304, 3.675, 10.404], [4.418, 3.445, 7.765], [9.18, 8.419, 5.89], [9.658, 9.838, 5.214], [4.358, 3.107, 6.195], [4.987, 6.878, 5.183], [2.139, 1.494, 8.292], [0.049, 7.594, 11.559], [1.559, 10.446, 6.222], [3.426, 9.255, 12.205], [0.732, 6.16, 5.954], [6.57, 6.749, 5.673], [5.332, 8.023, 8.795], [3.713, 6.039, 5.846], [9.44, 8.628, 7.509], [3.912, 6.239, 7.45], [5.088, 2.822, 10.213], [4.137, 9.098, 9.02], [4.236, 6.74, 11.808], [8.556, 4.02, 8.271], [9.779, 0.637, 7.458], [4.634, 1.173, 12.236], [8.474, 10.324, 13.456], [2.232, 6.563, 5.453], [0.576, 2.324, 9.839], [5.236, 5.303, 9.392], [9.301, 2.036, 11.632], [8.292, 2.971, 9.48], [10.069, 10.031, 13.356], [7.074, 5.351, 5.023], [8.817, 5.601, 8.594], [9.66, 6.557, 12.388], [9.993, 3.36, 5.785], [0.448, 4.945, 9.923], [2.39, 0.775, 10.857], [3.708, 4.437, 5.498], [0.659, 10.032, 9.305], [3.584, 1.677, 6.106], [10.291, 9.15, 11.964], [7.146, 3.866, 5.691], [2.83, 3.985, 9.915], [3.003, 8.249, 9.826], [8.694, 0.133, 9.637], [3.126, 7.802, 11.433], [5.812, 2.971, 5.461], [2.177, 3.229, 19.926], [0.759, 6.683, 24.924], [7.762, 6.683, 24.917], [4.262, 0.064, 23.447], [6.011, 2.729, 24.547], [7.761, 0.066, 23.448], [6.011, 4.199, 23.154], [9.514, 6.728, 22.961], [9.51, 2.728, 24.554], [7.834, 3.378, 17.963], [9.621, 2.157, 17.62], [6.242, 0.277, 19.155], [0.683, 9.813, 18.897], [6.013, 6.727, 22.961], [9.512, 4.2, 23.163], [4.025, 4.355, 19.492], [8.629, 1.591, 16.075], [4.261, 7.937, 20.559], [7.699, 9.366, 19.583], [7.762, 5.314, 23.444], [7.757, 3.876, 24.974], [0.727, 5.605, 21.281], [0.762, 5.316, 23.45], [7.932, 4.327, 19.692], [4.557, 2.54, 20.159], [6.494, 7.883, 18.998], [0.766, 4.58, 19.322], [2.668, 1.394, 20.741], [0.606, 0.818, 17.513], [6.027, 5.196, 19.446], [2.508, 1.48, 22.964], [2.51, 9.452, 23.163], [9.326, 1.549, 20.898], [0.693, 0.688, 21.174], [9.46, 8.504, 19.167], [0.759, 0.066, 23.45], [6.013, 1.476, 22.964], [6.034, 6.876, 20.742], [2.508, 6.731, 22.966], [7.511, 2.722, 20.839], [4.261, 5.315, 23.445], [4.245, 4.161, 17.565], [4.263, 6.681, 24.92], [9.839, 3.168, 19.861], [9.51, 9.451, 23.158], [4.262, 3.874, 24.972], [4.286, 0.316, 21.406], [6.012, 9.449, 23.157], [5.975, 1.319, 20.822], [7.777, 0.19, 21.326], [4.211, 5.485, 21.308], [0.761, 1.434, 24.925], [9.486, 5.729, 19.285], [9.626, 7.103, 20.805], [2.511, 2.728, 24.55], [0.95, 8.188, 20.663], [7.76, 9.125, 24.975], [0.758, 9.126, 24.975], [6.946, 1.292, 11.051], [2.458, 5.791, 19.224], [2.553, 6.998, 20.888], [2.51, 7.979, 24.551], [4.262, 9.123, 24.974], [0.762, 3.876, 24.977], [7.784, 8.084, 21.147], [7.762, 1.434, 24.924], [1.329, 8.598, 17.577], [4.26, 1.432, 24.919], [2.511, 4.201, 23.161], [9.511, 1.48, 22.967], [6.012, 7.977, 24.547], [9.51, 7.978, 24.547], [2.436, 3.171, 16.115], [0.405, 3.802, 17.5], [7.374, 5.569, 11.592], [0.605, 5.526, 13.999], [7.811, 5.589, 21.338], [2.035, 10.171, 15.677], [8.145, 9.832, 15.732], [7.777, 3.495, 14.762], [4.271, 9.102, 18.2], [10.097, 7.291, 16.688], [0.05, 9.27, 14.696], [5.943, 1.946, 17.094], [0.465, 0.939, 13.203], [4.016, 4.88, 13.186], [7.133, 9.178, 11.848], [5.95, 5.826, 16.917], [9.134, 0.603, 19.117], [2.527, 0.071, 19.347]]}, "structure_after_r2SCAN": {"cell_angstrom": [10.5, 10.5, 30.0], "elements": "Si Si Si Si O Si O O O O O O O O Si O Si O O O O Si Si O Si O Si Si O Si O Si O O Si O O Si Si O Si O O O Si O Si O O O O O O O O Si O O O Si O O O O O O Si O O O Si O O O O Hf Hf Hf O O Hf O Hf O Hf O O Hf O O Hf Hf O O Hf Hf O O Hf Hf O O O O Hf O O Hf O Hf O O Hf O O O O O O O Hf O O O O Hf Hf O O O O O Hf Hf O O O O O O O O Hf Hf Tl O Tl Tl O Tl Tl Tl Tl Tl O Tl O Tl Tl Tl O O", "tags": "101101010100101010011001100100000010100100011100110111110010110101011110122222222111122111122121111111221112212121212212111211212211122212122222111111111111111111", "positions_angstrom": [[3.761, 0.113, 11.389], [0.029, 0.477, 6.014], [5.709, 2.247, 11.591], [1.399, 0.962, 9.611], [0.359, 4.674, 5.374], [8.381, 1.613, 10.386], [9.82, 3.483, 7.397], [1.156, 3.376, 12.012], [0.684, 6.24, 7.584], [9.891, 3.412, 13.87], [0.181, 1.954, 5.362], [3.672, 9.9, 7.666], [10.25, 7.453, 9.906], [10.15, 7.222, 5.386], [4.344, 3.902, 9.307], [7.643, 7.976, 5.463], [10.344, 6.116, 8.98], [6.54, 6.491, 7.262], [8.519, 3.264, 5.094], [4.654, 10.225, 10.069], [1.618, 7.29, 11.832], [5.299, 6.483, 8.273], [2.772, 0.63, 7.064], [6.085, 3.422, 12.583], [10.428, 2.443, 12.727], [7.267, 3.893, 7.316], [9.726, 9.904, 8.535], [1.302, 3.678, 10.412], [4.418, 3.445, 7.765], [9.18, 8.419, 5.89], [9.658, 9.838, 5.214], [4.358, 3.107, 6.195], [4.987, 6.878, 5.183], [2.139, 1.494, 8.292], [0.039, 7.619, 11.558], [1.559, 10.446, 6.222], [3.423, 9.258, 12.201], [0.732, 6.16, 5.954], [6.57, 6.749, 5.673], [5.323, 8.026, 8.79], [3.713, 6.039, 5.846], [9.44, 8.628, 7.509], [3.912, 6.239, 7.45], [5.072, 2.814, 10.207], [4.129, 9.097, 9.023], [4.212, 6.733, 11.8], [8.556, 4.02, 8.271], [9.779, 0.637, 7.458], [4.625, 1.18, 12.234], [8.44, 10.361, 13.413], [2.232, 6.563, 5.453], [0.575, 2.334, 9.828], [5.235, 5.301, 9.387], [9.292, 2.069, 11.621], [8.282, 2.974, 9.474], [10.031, 10.06, 13.348], [7.074, 5.351, 5.023], [8.817, 5.601, 8.594], [9.631, 6.59, 12.372], [9.993, 3.36, 5.785], [0.445, 4.95, 9.93], [2.387, 0.784, 10.859], [3.708, 4.437, 5.498], [0.662, 10.043, 9.292], [3.584, 1.677, 6.106], [10.269, 9.177, 11.951], [7.146, 3.866, 5.691], [2.821, 3.994, 9.904], [2.992, 8.255, 9.828], [8.691, 0.137, 9.634], [3.112, 7.808, 11.437], [5.812, 2.971, 5.461], [1.943, 3.272, 20.041], [0.519, 6.756, 25.026], [7.523, 6.756, 25.019], [4.022, 0.137, 23.548], [5.772, 2.802, 24.649], [7.522, 0.139, 23.55], [5.772, 4.272, 23.256], [9.274, 6.801, 23.063], [9.271, 2.801, 24.656], [7.61, 3.371, 18.079], [9.421, 2.209, 17.729], [6.023, 0.342, 19.246], [0.44, 9.865, 18.998], [5.773, 6.8, 23.063], [9.272, 4.272, 23.265], [3.783, 4.39, 19.596], [8.55, 1.708, 16.078], [4.021, 7.985, 20.667], [7.463, 9.412, 19.695], [7.522, 5.387, 23.546], [7.518, 3.949, 25.076], [0.485, 5.659, 21.384], [0.522, 5.389, 23.552], [7.695, 4.372, 19.788], [4.315, 2.573, 20.241], [6.264, 7.922, 19.11], [0.536, 4.624, 19.445], [2.431, 1.434, 20.848], [0.408, 0.877, 17.621], [5.791, 5.239, 19.535], [2.268, 1.552, 23.066], [2.271, 9.525, 23.265], [9.086, 1.598, 21.0], [0.452, 0.736, 21.283], [9.215, 8.55, 19.266], [0.52, 0.139, 23.552], [5.774, 1.549, 23.066], [5.793, 6.921, 20.841], [2.268, 6.803, 23.068], [7.276, 2.772, 20.935], [4.022, 5.388, 23.547], [3.992, 4.172, 17.67], [4.024, 6.754, 25.022], [9.613, 3.227, 19.994], [9.271, 9.524, 23.26], [4.023, 3.947, 25.074], [4.054, 0.374, 21.509], [5.773, 9.521, 23.259], [5.734, 1.376, 20.918], [7.54, 0.244, 21.425], [3.972, 5.53, 21.403], [0.521, 1.507, 25.027], [9.25, 5.779, 19.379], [9.38, 7.149, 20.906], [2.272, 2.801, 24.652], [0.716, 8.226, 20.747], [7.52, 9.198, 25.076], [0.519, 9.199, 25.077], [6.936, 1.307, 11.046], [2.226, 5.83, 19.324], [2.317, 7.042, 20.988], [2.27, 8.052, 24.653], [4.022, 9.196, 25.076], [0.522, 3.949, 25.079], [7.539, 8.144, 21.264], [7.522, 1.506, 25.025], [1.062, 8.644, 17.666], [4.021, 1.505, 25.021], [2.272, 4.274, 23.263], [9.271, 1.552, 23.069], [5.772, 8.05, 24.649], [9.271, 8.05, 24.649], [2.2, 3.171, 16.244], [0.187, 3.845, 17.618], [7.368, 5.531, 11.592], [0.533, 5.561, 14.025], [7.582, 5.642, 21.429], [1.873, 10.206, 15.792], [8.114, 9.921, 15.736], [7.749, 3.608, 14.836], [4.043, 9.136, 18.324], [9.928, 7.256, 16.801], [-0.023, 9.288, 14.688], [5.758, 1.971, 17.146], [0.432, 0.964, 13.206], [4.051, 4.931, 13.28], [7.161, 9.173, 11.807], [5.675, 5.852, 17.013], [8.915, 0.659, 19.209], [2.285, 0.1, 19.466]]}, "run_times": ["melt and quench of 2 cells with the learned potential PET-MAD, 64 runs (162 atoms): 2,665 to 5,609 s each on 4 vCPUs (AMD EPYC, Intel Xeon).", "r²SCAN relaxation, 119 runs (162 atoms): 107 to 829 s each on 16 vCPUs (AMD EPYC, Intel Xeon).", "HSE06 single point, 4 runs (162 atoms): 426 to 900 s each on 16 vCPUs (AMD EPYC, Intel Xeon)."]}